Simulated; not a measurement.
{"formula": "TaMnIrAl", "space_group": "F-43m", "property": "lattice thermal conductivity", "of": {"temperature_K": 300}, "method": {"name": "the phonons' Boltzmann equation with three-phonon, four-phonon and isotope scattering, and wave-like tunnelling between branches, on forces from r²SCAN", "program": "The DFT code, phono3py 4.13 and FourPhonon 1.3, with our own scripts for the force constants", "known_error": "In our test of r²SCAN near 300 K on 44 crystals that are bonded in three dimensions, it lay typically 13% above single crystals' measured values and 50% above polycrystals', and one in ten was off by a factor of 2."}, "notes": ["The conductivity is a mean over directions, for the perfect lattice as it is at 0 K, whether or not that survives to this temperature.", "The force constants were fitted to the forces in 84 randomly displaced supercells, with Born charges found by perturbation theory with r²SCAN.", "The strongest bonds set the cubic forces' share, which says little of a loosely held atom.", "The carriers' medians are weighted by the heat that each mode carries, and that of the free path needn't be the product of the other two. These medians follow whichever modes still carry the heat, so more scattering can raise them.", "Branches are counted from the lowest at each wavevector.", "The phonons' mesh has 3,375 wavevectors, and a listed mode's share of the heat is that of all its equivalent wavevectors together. The modes nearest Γ also stand for the longer waves that the mesh misses, so their shares, and those of the lowest frequencies, depend on the mesh.", "The grains' walls are taken to scatter every phonon.", "The crystal is taken as perfectly ordered, and any mixing of its elements on one kind of site, as in a solid solution, would usually lower the conductivity, and greatly if their masses differ widely.", "Wavevectors q are in the reciprocal axes of the conventional cell.", "The values leave out spin–orbit coupling.", "The remaining notes are on the crystal's structure and ground state.", "In an intermetallic compound, boride, carbide or silicide of a transition metal, the gap in r²SCAN can be too wide as well as too narrow."], "values": {"conductivity_W_per_m_K": 28, "isotopically_pure_conductivity_W_per_m_K": 29, "conductivity_in_100_nm_grains_W_per_m_K": 14, "frequency_below_which_heat_is_carried_in_100_nm_grains_cm-1": {"50%": 101, "90%": 180}, "percent_of_heat_by_the_lowest_three_branches_in_100_nm_grains": 85, "lattice_thermal_diffusivity_mm2_per_s": 11, "isochoric_heat_capacity_MJ_per_m3_K": 2.67, "heat_carriers": {"median_free_path_nm": 110, "median_speed_km_per_s": 2.9, "median_lifetime_ps": 36, "percent_of_heat_capacity_that_carries_half_the_heat": 2.0}, "frequency_below_which_heat_is_carried_cm-1": {"50%": 87, "90%": 141}, "percent_of_heat_by_frequency_cm-1": {"0 to 40": 15, "40 to 60": 13, "60 to 80": 16, "80 to 100": 20, "100 to 120": 17, "120 to 140": 8, "140 to 160": 3, "160 to 180": 2, "180 to 200": 2, "over 200": 4}, "percent_of_heat_by_branch": {"1": 26, "2": 29, "3": 37, "4": 1, "5": 1, "6": 2, "7 to 12": 4}, "modes_that_carry_the_most_heat": [{"branch": 3, "at": "q = (1/15, 1/15, 1/15)", "equivalent_wavevectors": 8, "frequency_cm-1": 36, "speed_km_per_s": 5.6, "lifetime_ps": 130, "percent_of_heat": 4.7}, {"branch": 3, "at": "q = (1/5, 1/15, 1/15)", "equivalent_wavevectors": 24, "frequency_cm-1": 67, "speed_km_per_s": 5.2, "lifetime_ps": 56, "percent_of_heat": 3.6}, {"branch": 3, "at": "q = (2/15, 0, 0)", "equivalent_wavevectors": 6, "frequency_cm-1": 41, "speed_km_per_s": 5.4, "lifetime_ps": 120, "percent_of_heat": 2.8}, {"branch": 3, "at": "q = (1/3, 1/5, 1/15)", "equivalent_wavevectors": 48, "frequency_cm-1": 111, "speed_km_per_s": 3.9, "lifetime_ps": 37, "percent_of_heat": 2.4}, {"branch": 3, "at": "q = (4/15, 2/15, 2/15)", "equivalent_wavevectors": 24, "frequency_cm-1": 96, "speed_km_per_s": 4.6, "lifetime_ps": 48, "percent_of_heat": 2.1}, {"branch": 3, "at": "q = (1/3, 1/15, 1/15)", "equivalent_wavevectors": 24, "frequency_cm-1": 99, "speed_km_per_s": 4.3, "lifetime_ps": 51, "percent_of_heat": 2.0}, {"branch": 3, "at": "q = (2/15, 2/15, 0)", "equivalent_wavevectors": 12, "frequency_cm-1": 58, "speed_km_per_s": 5.3, "lifetime_ps": 53, "percent_of_heat": 2.0}, {"branch": 1, "at": "q = (1/5, 1/15, 1/15)", "equivalent_wavevectors": 24, "frequency_cm-1": 39, "speed_km_per_s": 3.1, "lifetime_ps": 74, "percent_of_heat": 1.7}], "heat_capacity_weighted_anharmonic_linewidth_percent_of_frequency": 0.29, "cubic_forces_at_classical_thermal_displacements_percent_of_harmonic": 10, "four_phonon_percent_of_heat_carrying_phonons_scattering": 3, "tunnelling_percent_of_conductivity": 0}, "structure": {"cell": {"a": 6.078}, "sites": [["Ta", "4a", 0, 0, 0], ["Mn", "4c", 0.25, 0.25, 0.25], ["Ir", "4d", 0.75, 0.75, 0.75], ["Al", "4b", 0.5, 0.5, 0.5]], "relaxed_in": "r²SCAN", "starting_structure": "a calculated one from the Open Quantum Materials Database"}, "ground_state": {"method": "r²SCAN", "program": "dft", "energy_above_hull_meV_per_atom": 0, "magnetic_order": "none"}, "notes_on_the_results": {"notes": ["The conductivity would be 4% higher without four-phonon scattering, and 2% lower in the relaxation-time approximation.", "Our own correction for the longest sound waves, which phono3py's mesh samples poorly, gives 7% of the conductivity.", "By the fitted force constants, the lowest optical mode at Γ is 175 cm⁻¹, with 57% of its kinetic energy on Ta and 40% on Ir; and the lowest mode of the waves that double the cell, at L, is 106 cm⁻¹, moving the atoms mostly across the wavevector, with 50% of its kinetic energy on Ir and 48% on Ta. A mode can be low because its atoms are heavy, so these shares needn't show which atom is held most loosely.", "A separate calculation of its harmonic spectrum, by frozen waves, found no imaginary mode at its own wavevectors."]}, "run_times": {"this_property": ["Drawing of randomly displaced supercells: 1 s on 4 vCPUs (Intel Xeon).", "r²SCAN single point, 80 runs: from 11 s (24 atoms, 48 k-points) to 48 s (32 atoms, 90 k-points) on 16 vCPUs, summing to 26 min.", "r²SCAN single point, 8 runs (16 atoms): from 24 s to 29 s (both of those: 72 k-points) on 4 vCPUs (AMD EPYC), summing to 3.4 min.", "r²SCAN DFPT permittivity and Born charges with their ground state (4 atoms, 9×9×9 k-mesh, further k-points of its own for the field's response): 19 s on 4 vCPUs (AMD EPYC).", "phono3py and FourPhonon, phonon Boltzmann transport with three-phonon scattering and randomly sampled four-phonon processes, after a fit of force constants to given forces (4 atoms, 3,375 three-phonon q-points): 83 s on 16 vCPUs (AMD EPYC).", "Together these used 7.6 vCPU-hours."]}}